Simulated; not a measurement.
{"formula": "CrBr2", "space_group": "C2/m", "property": "band gap", "method": {"name": "HSE06, without phonons or spin–orbit coupling", "program": "dft", "known_error": "In our tests on 44 magnetic insulators of 3d metals, HSE06 missed the measured gap, mostly an edge of absorption, by 0.7 eV on average, and was usually too wide."}, "notes": ["Whether the gap is direct is judged in the zone of the magnetic cell, which is 4 times as large as the crystal's primitive cell and folds its bands.", "Excitations within a partly filled d shell can absorb light far below this gap.", "The remaining notes are on the crystal's structure and ground state.", "r²SCAN+U+rVV10 can choose the wrong magnetic order, or give one to a crystal that really has none."], "caution": "The crystal's structure or ground state is in some doubt; see the notes after the results.", "structure": {"cell": {"a": 7.079, "b": 3.64, "c": 6.236, "beta": 94.62}, "sites": [["Cr", "2a", 0, 0, 0], ["Br", "4i", 0.3511, 0, 0.756]], "relaxed_in": "r²SCAN+U+rVV10 (U = 1 eV on Cr)", "starting_structure": "a calculated one from the Materials Project"}, "values": {"band_gap_eV": 3.17, "gap_type": "indirect, but nearly direct", "least_direct_gap_eV": 3.19, "sizes_of_the_largest_moments_within_atomic_spheres_μB": {"Cr": 3.56}}, "ground_state": {"method": "r²SCAN+U+rVV10", "program": "dft", "energy_above_hull_meV_per_atom": 0, "band_gap_eV": 1.62, "magnetic_order": "antiferromagnetic"}, "notes_on_the_results": {"notes": ["The remaining notes are on the crystal's structure and ground state.", "The lowest calculated mixture of competing phases rests on the fitted energy of Cr, with which that metal's compounds are usually off by 0.1 eV for each of its atoms, and seldom by over 0.3. Alloys and other metal-rich compounds of Cr are left out in r²SCAN+U+rVV10, and one of them might lower the mixture.", "In its magnetic order, a distortion shifts atoms by up to 0.02 Å, which is averaged out in the structure that is given."]}, "run_times": {"this_property": ["HSE06 single point with band energies (12 atoms, 36 k-points, bands at 7 k-points, spin-polarised): 3.3 min on 16 vCPUs (AMD EPYC)."]}}